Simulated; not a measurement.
{"formula": "Ce4N2Te2Se", "space_group": "C2/m", "property": "band gap", "method": {"name": "HSE06, without phonons or spin–orbit coupling", "program": "dft", "known_error": "We have no test on such magnets, and in our tests on 44 magnetic insulators of 3d metals HSE06 missed the measured gap by 0.7 eV on average."}, "notes": ["Spin–orbit coupling, which is left out, may narrow this gap.", "In our tests on 257 tellurides, it took 0.2 eV off the gap in the median, and up to 0.6.", "HSE06 with spin–orbit coupling isn't set up here for magnets.", "Coordinates of k are in the reciprocal axes of the conventional cell.", "The remaining notes are on the crystal's structure and ground state.", "r²SCAN leaves the 4f electron of trivalent Ce at the Fermi level, which can make an insulator a metal. A partly filled 4f shell has several states in r²SCAN, and a calculation can end in one that is up to 0.1 eV per atom above the lowest.", "r²SCAN+rVV10 can give a metal moments that are too large, or that the real one lacks, and can choose the wrong order."], "caution": "The crystal's structure or ground state is in some doubt; see the notes after the results.", "structure": {"cell": {"a": 15.772, "b": 4.1, "c": 7.647, "beta": 110.88}, "sites": [["Ce", "4i", 0.2127, 0, 0.1538], ["Ce", "4i", 0.462, 0, 0.2412], ["N", "4i", 0.3246, 0, 0.023], ["Te", "4i", 0.1332, 0, 0.5365], ["Se", "2a", 0, 0, 0]], "relaxed_in": "r²SCAN+rVV10", "starting_structure": "a calculated one from the Alexandria database"}, "values": {"band_gap_eV": 0.72, "gap_type": "direct", "valence_top_at": "Γ", "conduction_bottom_at": "Γ", "least_direct_gap_eV": 0.72, "band_gap_with_spin_orbit_eV": null}, "ground_state": {"method": "r²SCAN+rVV10", "program": "dft", "energy_above_hull_meV_per_atom": 0, "band_gap_eV": 0.0, "band_gap_with_spin_orbit_eV": 0.0, "magnetic_order": "ferromagnetic", "kind_of_order_is_decided_in_this_method": false}, "notes_on_the_results": {"notes": ["Both edges belong to the majority spin.", "The conduction bands are as low at the zone-boundary point k = (1, 0, 0), to within 0.01 eV.", "The structure was relaxed as a metal's, since r²SCAN+rVV10 leaves it no gap.", "The remaining notes are on the crystal's structure and ground state.", "The magnetic order is undecided, since the lowest states are too close to rank with confidence."]}, "run_times": {"this_property": ["HSE06 single point with band energies, 3 runs (9 atoms, 80 k-points, spin-polarised): from 15 min to 21 min (both of those: bands at 7 k-points) on 16 vCPUs (Intel Xeon), summing to 54 min.", "PBEsol+U single point, with its SCF unconverged (9 atoms, 15 k-points, spin-polarised): 2.4 min on 4 vCPUs (Intel Xeon).", "PBEsol+U single point, 2 runs (9 atoms, 15 k-points, spin-polarised): 15 s to 4.0 min each on 4 vCPUs (Intel Xeon).", "PBEsol+U search for the lowest filling of the orbitals (9 atoms, 15 k-points, spin-polarised, light settings): 45 s on 4 vCPUs (Intel Xeon).", "Together these used 15 vCPU-hours."]}}